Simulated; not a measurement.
{"step": "SiHCl* → SiH* + Cl*", "face": "Ti₅Si₃(0001)", "about": "Part of a network of reactions for the thermal atomic layer deposition of Ti5Si3 on itself. The slab was cut from the crystal at rev-vdW-DF2's lattice (a = 7.444, c = 5.105 Å), and is 7.7 Å thick, with its lowest 53% of atoms held and Si and Ti outermost. In rev-vdW-DF2 it had the lowest surface energy of 13 endings of 3 low-index faces that aren't polar, each in its smallest cell, at chemical potentials midway between those of the film's equilibria with its two neighbouring solids. It's a magnet in rev-vdW-DF2, with up to 0.3 μB on an atom, and the learned potentials that proposed its structures take no spin. In rev-vdW-DF2's tests of this slab with Cl, CO and an adatom, a finer k-mesh than the energies' moved an energy of adsorption by up to 0.005 eV (0.2%), and more held layers by 0.08 eV (3.8%), where the percentages are of those energies' mean size. The moments lie in the slab's held underside, and the calculated crystal has none. They vary by a few μB a cell with the method and the k-mesh, at little cost in energy. r²SCAN+rVV10 would make the clean slab a stronger magnet, and 10 meV an atom lower than without spin, but that state isn't used.", "method": "Plane-wave PAW DFT in our DFT code. rev-vdW-DF2 made the structures and vibrations, from starts that learned potentials proposed, and r²SCAN+rVV10, optB88-vdW and RPBE are single points on those structures. optB88-vdW is close kin to rev-vdW-DF2, so their agreement shows little, and RPBE has no dispersion, so it binds large fragments too weakly. A star marks what is adsorbed. Each fragment is alone in its cell on a clean face, where a film that grows is crowded and rough. Energies are electronic, with no zero-point energy unless they say so. The slab is Ti54Si36, with its lowest 48 atoms held, in a cell of 1.44 nm² by 25 Å, with a dipole correction. Its k-mesh is 2×2 shifted for structures and 3×3 shifted for energies, which are extrapolated from a Gaussian smearing of 0.2 eV. Each energy had a search for lower electronic states. rev-vdW-DF2's also tested for a magnet, and the other methods have spin only where it found one. Wavenumbers are with the slab held still, so by the reduced mass the stretch of a bond to one of its atoms is too low, by up to about half where that atom is much the lighter. Reactants and products are each at their lowest found, and apart, from runs that aren't among those timed here. Atoms count as bonded within 1.22 times the sum of their covalent radii plus 0.1 Å, and hollows of different stacking aren't told apart.", "search": "The learned potential PET-MAD began 18 scans and 40 guesses with the bonds half made, and refined the lowest, which it also tried at 24 other places. Another learned potential climbed from 32 copies of the lowest tops. DFT tried 3 of the lowest paths, and a lower one may exist. Moves between sites and conformers are taken to be faster than the step. One calculator jumped between all these structures, which is the likely cause of any warning on its trajectory's energy.", "known_errors": ["Against 15 barriers of small molecules on Ru, Rh, Ir and NiAl, derived from measurements (three are those of functionals that match molecular beams, one of them RPBE), the mean absolute error was 0.41 eV (46% of the mean size) in rev-vdW-DF2, 0.50 (55%) in r²SCAN+rVV10, 0.35 (39%) in optB88-vdW and 0.16 (18%) in RPBE. On average rev-vdW-DF2 put the 7 from the gas 0.56 eV (77%) too low, the 5 splittings on the surface 0.29 eV (31%) too low and the 3 recombinations 0.28 eV (22%) too high. In rev-vdW-DF2, 29 differences between them of over 0.2 eV (0.87 on average) were 58% off, and 86% had the right sign. So rev-vdW-DF2 missed our pass mark (0.2 eV and 25%, with differences under 50% off and 85% right in sign). RPBE met it. Trends between faces are barely tested. No measured case had a halogen, a precursor or a large ligand, or was on Mo or a silicide.", "A random 162 steps were searched again on PET-MAD alone, about three times as hard and from another seed. In rev-vdW-DF2 its top was over 0.1 eV lower (about 14% of a typical barrier) in 24, and that much higher in 11. Only 10 of the lower ones were converged saddles that lead to the products, and those were at most 0.5 eV lower.", "As a test of the program alone, VASP made r²SCAN+rVV10 single points on the same structures for 1099 steps of smaller fragments without spin. Its barriers differed from our DFT code's by a mean 0.004 eV (0.6% of their mean size), and by at most 0.03."], "outcome": "On the lowest proposed path DFT found no saddle, and its products relaxed straight back to the reactants. The path may rise further, so the barrier is a lower bound for it. The top is no stationary point: DFT relaxed it with its reacting coordinates held where PET-MAD's path was highest, and with springs on any other bond within the adsorbate that was about to part.", "top_above_the_reactants_eV": {"rev-vdW-DF2": 0.15, "r²SCAN+rVV10": 0.19, "optB88-vdW": 0.12, "RPBE": 0.15, "range": "0.07 eV, 46% of their mean size (0.07 eV without RPBE)"}, "reaction_energy_eV": {"rev-vdW-DF2": -1.1, "r²SCAN+rVV10": -1.14, "optB88-vdW": -1.07, "RPBE": -0.89, "range": "0.25 eV, 24% of their mean size (0.07 eV without RPBE)", "signs": "agree"}, "rates": {"about": "By transition-state theory, at kT/h over the highest in free energy of the top and the two sides, with no tunnelling, diffusion or count of equivalent paths. Where two fragments meet, a constant is per site, and is to be multiplied by both coverages. The adsorbate's atoms vibrate harmonically on a rigid slab, with imaginary modes and those under 50 cm⁻¹ raised to that, which understates the entropy of what is loosely bound.", "°C": [200, 300, 400], "forward": {"rev-vdW-DF2_zero_point_change_to_the_top_eV": -0.02, "rev-vdW-DF2_prefactor_over_the_top_at_300_°C_per_s": "6.5e+12", "log10_rate_constant_per_s": {"rev-vdW-DF2": [11.4, 11.6, 11.8], "r²SCAN+rVV10": [11.0, 11.3, 11.6], "optB88-vdW": [11.7, 11.9, 12.1], "RPBE": [11.4, 11.7, 11.9], "range": [0.7, 0.6, 0.5], "range_without_RPBE": [0.7, 0.6, 0.5]}}, "backward": {"rev-vdW-DF2_zero_point_change_to_the_top_eV": -0.01, "rev-vdW-DF2_prefactor_over_the_top_at_300_°C_per_s": "7.1e+12", "log10_rate_constant_per_s": {"rev-vdW-DF2": [-0.4, 2.0, 3.6], "r²SCAN+rVV10": [-1.2, 1.3, 3.0], "optB88-vdW": [0.3, 2.5, 4.1], "RPBE": [1.9, 3.8, 5.2], "range": [3.1, 2.5, 2.2], "range_without_RPBE": [1.5, 1.2, 1.1]}}}, "in_rev-vdW-DF2": {"apart": {"SiHCl*": "Si to 3 Ti; H to 1 Ti; Cl to 1 Ti", "Cl*": "Cl to 3 Ti", "SiH*": "Si to 1 Si and 3 Ti; H to 1 Ti"}, "along_the_path": {"before": {"eV_against_the_top_on_the_structures_mesh": -0.16, "parting_Si1–Cl3_Å": 2.25, "bonded": "Si to 3 Ti; H to 1 Ti; Cl to 1 Ti"}, "top": {"eV_against_the_top_on_the_structures_mesh": 0.0, "parting_Si1–Cl3_Å": 3.04, "bonded": "Si to 1 Si and 3 Ti; H to 1 Ti; Cl to 1 Ti"}}, "at_the_top": {"bonds_to_the_slab_Å": {"Si1–Ti(s)": [2.41, 2.54, 2.99], "Si1–Si(s)": [2.67], "H2–Ti(s)": [2.05], "Cl3–Ti(s)": [2.28]}, "own_bonds_Å": {"Si1–H2": 1.56}, "bader_charge_e": -1.12, "bader_charges_e": {"Si1": 0.11, "H2": -0.64, "Cl3": -0.59}, "work_function_eV": {"clean": 4.54, "with_it": 4.89}, "d_band_centre_of_the_bonded_atoms_when_clean_eV": 0.95, "moment_of_the_cell_μB": {"clean": 2.07, "with_it": 0.32}, "largest_move_of_a_slab_atom_Å": 0.37, "wavenumbers_cm-1": "44 78 118 237 266 280 481 787 1799", "structure_Å": "Si1 0.00 0.00 1.65; H2 -1.54 0.16 1.85; Cl3 -0.19 -2.94 2.41; Ti(s) -0.11 -2.59 0.16; Ti(s) -1.75 0.13 -0.19; Ti(s) 1.55 0.14 -0.19; Si(s) -0.09 2.09 0.00"}}, "notes": ["Another path has a saddle in rev-vdW-DF2, at +0.75 eV from this top."], "doubts": ["Some of these results are doubtful; see the notes after them."], "notes_on_the_results": {"doubts": ["SiHCl* has no spin in r²SCAN+rVV10, which would make the slab a stronger magnet. Its energy includes rev-vdW-DF2's change with spin less the clean slab's, of -0.01 eV.", "SiHCl* had the program's warning on its electronic state: unconfirmed state.", "Cl* has no spin in r²SCAN+rVV10, which would make the slab a stronger magnet. Its energy includes rev-vdW-DF2's change with spin less the clean slab's, of -0.03 eV.", "Cl* had the program's warning on its electronic state: unconfirmed state.", "SiH* has no spin in r²SCAN+rVV10, which would make the slab a stronger magnet. Its energy includes rev-vdW-DF2's change with spin less the clean slab's, of -0.01 eV.", "SiH* had the program's warning on its electronic state: unconfirmed state.", "The top has no spin in r²SCAN+rVV10, which would make the slab a stronger magnet. Its energy includes rev-vdW-DF2's change with spin less the clean slab's, of -0.01 eV.", "The top had the program's warning on its electronic state: unconfirmed state."]}, "run_times": ["a search for a fragment's poses with the learned potential PET-MAD (93 atoms): 302 s on 16 vCPUs (AMD EPYC).", "a search for a step's saddles with the learned potential PET-MAD (93 atoms): 1,249 s on 16 vCPUs (Intel Xeon).", "rev-vdW-DF2 search for a saddle and its ends in our DFT code, with the learned potential PET-MAD choosing the steps, 2 runs (93 atoms): 2,656 to 5,723 s each on 16 vCPUs (Intel Xeon).", "rev-vdW-DF2 relaxation of a slab in our DFT code (90 atoms): 360 s on 16 vCPUs (AMD EPYC).", "rev-vdW-DF2 single point on a slab in our DFT code, with a search for lower electronic states, 5 runs (90 to 93 atoms): 38 to 9,352 s each on 16 vCPUs (AMD EPYC, Intel Xeon).", "r²SCAN+rVV10 single point on a slab in our DFT code, with a search for lower electronic states, 2 runs (90 to 93 atoms): 334 to 410 s each on 16 vCPUs (Intel Xeon).", "optB88-vdW single point on a slab in our DFT code, with a search for lower electronic states, 2 runs (90 to 93 atoms): 889 to 2,022 s each on 16 vCPUs (AMD EPYC).", "RPBE single point on a slab in our DFT code, with a search for lower electronic states, 2 runs (90 to 93 atoms): 791 to 1,175 s each on 16 vCPUs (AMD EPYC).", "searches for saddles and their ends with a learned potential, and not DFT (93 atoms): 22 s on one shared H100.", "rev-vdW-DF2 force constants of an adsorbate by finite differences in our DFT code (93 atoms): 1,164 s on 16 vCPUs (AMD EPYC)."]}